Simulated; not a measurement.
{"formula": "Sc6As2Te3S", "space_group": "C2/m", "property": "plasma frequency and Fermi velocity", "method": {"name": "r²SCAN", "program": "The DFT code and BoltzTraP2 26.3.1", "known_error": "In our tests on 28 metals, its plasma frequencies missed the measured ones by 13% in the median and were mostly too high, most of all in the magnets Fe and FeSn, at 1.7 and 2.6 times the measured."}, "notes": ["BoltzTraP2 interpolated the bands from 4521 irreducible k-points. The sums over the Fermi surface are at 300 K, without spin–orbit coupling. The plasma frequency is Drude's, unscreened. All electrons are taken to have one mean free path λ, which isn't calculated. Correlations that make electrons heavier are left out."], "structure": {"cell": {"a": 17.505, "b": 3.949, "c": 8.048, "beta": 105.01}, "sites": [["Sc", "4i", 0.1534, 0, 0.5986], ["Sc", "4i", 0.1737, 0, 0.0612], ["Sc", "4i", 0.4929, 0, 0.2814], ["As", "4i", 0.3336, 0, 0.169], ["Te", "2a", 0, 0, 0], ["Te", "4i", 0.3324, 0, 0.6662], ["S", "2c", 0, 0, 0.5]], "relaxed_in": "r²SCAN", "starting_structure": "a calculated one from the Alexandria database"}, "values": {"plasma_frequency_eV": 2.57, "rms_fermi_velocity_1e5_m_per_s": 3.59, "resistivity_times_mean_free_path_1e-16_ohm_m2": 28.2, "lowest_plasma_frequency_eV": 1.73, "highest_plasma_frequency_eV": 3.17, "resistivity_times_mean_free_path_along_best_axis_1e-16_ohm_m2": 19.5, "resistivity_times_mean_free_path_along_worst_axis_1e-16_ohm_m2": 56.3}, "ground_state": {"method": "r²SCAN", "program": "dft", "energy_above_hull_meV_per_atom": 46, "magnetic_order": "none"}, "notes_on_the_results": {"notes": ["The plasma frequency is 3.17 eV along b, 2.61 at 30° from [101] and 1.73 at 12° from [10−1], with a root mean square of 2.57. On their own k-mesh, these sums have 0.44 states per eV and atom at the Fermi level.", "The resistivity times λ is 19.5 × 10⁻¹⁶ Ω m² along b, 26.7 at 28° from [101] and 56.3 at 14° from [10−1], with a harmonic mean of 28.2."]}, "run_times": {"this_property": ["r²SCAN single point with band energies, 11 runs (12 atoms, 200 k-points): from 14 s (bands at 86 k-points) to 69 s (bands at 1,507 k-points) on 16 vCPUs (AMD EPYC), summing to 6.5 min.", "BoltzTraP2, band interpolation and Boltzmann transport, 4 runs (12 atoms): from 4 s (5 bands, 86 irreducible k-points) to 12 s (6 bands, 1,513 irreducible k-points) on 4 vCPUs (AMD EPYC), summing to 24 s.", "BoltzTraP2, band interpolation and Boltzmann transport (12 atoms, 6 bands, 4,521 irreducible k-points): 51 s on 32 vCPUs (AMD EPYC).", "Together these used 2.2 vCPU-hours."]}}